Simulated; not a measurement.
{"step": "Co(cyclo[CCHCHCHCH])* → Co* + cyclo[CCHCHCHCH]*", "face": "CoSi₂(110)", "about": "Part of a network of reactions for the thermal atomic layer deposition of CoSi2 on itself. The slab was cut from the crystal at rev-vdW-DF2's lattice (a = 5.349 Å), and is 7.6 Å thick, with its lowest 60% of atoms held and Co and Si outermost. In rev-vdW-DF2 its surface energy is 16% above that of the lowest face that was tried, (111), at chemical potentials midway between those of the film's equilibria with its two neighbouring solids. In rev-vdW-DF2's tests of this slab with Cl, CO and an adatom, a finer k-mesh than the energies' moved an energy of adsorption by up to 0.03 eV (1.8%), a wider cell (where the site was the same) by 0.02 eV (1.3%), and more held layers by 0.03 eV (1.8%), where the percentages are of those energies' mean size.", "method": "Plane-wave PAW DFT in our DFT code. rev-vdW-DF2 made the structures and vibrations, from starts that learned potentials proposed, and r²SCAN+rVV10, optB88-vdW and RPBE are single points on those structures. optB88-vdW is close kin to rev-vdW-DF2, so their agreement shows little, and RPBE has no dispersion, so it binds large fragments too weakly. A star marks what is adsorbed. Each fragment is alone in its cell on a clean face, where a film that grows is crowded and rough. Energies are electronic, with no zero-point energy unless they say so. The slab is Co30Si60, with its lowest 54 atoms held, in a cell of 1.21 nm² by 25 Å, with a dipole correction. Its k-mesh is 2×2 shifted for structures and 3×3 shifted for energies, which are extrapolated from a Gaussian smearing of 0.2 eV. Each energy had a search for lower electronic states. rev-vdW-DF2's also tested for a magnet, and the other methods have spin only where it found one. Wavenumbers are with the slab held still, so by the reduced mass the stretch of a bond to one of its atoms is too low, by up to about half where that atom is much the lighter. Reactants and products are each at their lowest found, and apart, from runs that aren't among those timed here. Atoms count as bonded within 1.22 times the sum of their covalent radii plus 0.1 Å, and hollows of different stacking aren't told apart.", "search": "The learned potential PET-MAD began 32 scans, and refined the lowest, which it also tried at 24 other places. Another learned potential climbed from 32 copies of the lowest tops. DFT tried 3 of the lowest paths, and a lower one may exist. Moves between sites and conformers are taken to be faster than the step. One calculator jumped between all these structures, which is the likely cause of any warning on its trajectory's energy.", "known_errors": ["Against 15 barriers of small molecules on Ru, Rh, Ir and NiAl, derived from measurements (three are those of functionals that match molecular beams, one of them RPBE), the mean absolute error was 0.41 eV (46% of the mean size) in rev-vdW-DF2, 0.50 (55%) in r²SCAN+rVV10, 0.35 (39%) in optB88-vdW and 0.16 (18%) in RPBE. On average rev-vdW-DF2 put the 7 from the gas 0.56 eV (77%) too low, the 5 splittings on the surface 0.29 eV (31%) too low and the 3 recombinations 0.28 eV (22%) too high. In rev-vdW-DF2, 29 differences between them of over 0.2 eV (0.87 on average) were 58% off, and 86% had the right sign. So rev-vdW-DF2 missed our pass mark (0.2 eV and 25%, with differences under 50% off and 85% right in sign). RPBE met it. Trends between faces are barely tested. No measured case had a halogen, a precursor or a large ligand, or was on Mo or a silicide.", "In all 26 whole reactions that were checked against tabulated enthalpies (of metal halides, carbonyls and RuO₄), all four methods put the way from the gaseous precursor to the film too far uphill, by a mean 1.6 to 1.9 eV a molecule (47% to 57% of the mean size). Their spread doesn't show this error, and how it's shared among the steps is unknown.", "A random 162 steps were searched again on PET-MAD alone, about three times as hard and from another seed. In rev-vdW-DF2 its top was over 0.1 eV lower (about 14% of a typical barrier) in 24, and that much higher in 11. Only 10 of the lower ones were converged saddles that lead to the products, and those were at most 0.5 eV lower.", "As a test of the program alone, VASP made r²SCAN+rVV10 single points on the same structures for 1099 steps of smaller fragments without spin. Its barriers differed from our DFT code's by a mean 0.004 eV (0.6% of their mean size), and by at most 0.03."], "outcome": "The top is a saddle that was converged on DFT's forces, with a negative curvature along its mode. DFT relaxations from its two sides gave the structures before and after it. Those could stop at 0.05 eV/Å, so either may be a shelf and no true minimum.", "top_above_the_reactants_eV": {"rev-vdW-DF2": 0.58, "r²SCAN+rVV10": 0.65, "optB88-vdW": 0.57, "RPBE": 0.42, "range": "0.23 eV, 41% of their mean size (0.08 eV without RPBE)"}, "reaction_energy_eV": {"rev-vdW-DF2": -0.26, "r²SCAN+rVV10": -0.32, "optB88-vdW": -0.19, "RPBE": -0.26, "range": "0.13 eV, 50% of their mean size (0.13 eV without RPBE)", "signs": "agree"}, "rates": {"about": "By transition-state theory, at kT/h over the highest in free energy of the top and the two sides, with no tunnelling, diffusion or count of equivalent paths. Where two fragments meet, a constant is per site, and is to be multiplied by both coverages. The adsorbate's atoms vibrate harmonically on a rigid slab, with imaginary modes and those under 50 cm⁻¹ raised to that, which understates the entropy of what is loosely bound.", "°C": [200, 300, 400], "forward": {"rev-vdW-DF2_zero_point_change_to_the_top_eV": -0.02, "rev-vdW-DF2_prefactor_over_the_top_at_300_°C_per_s": "4.8e+12", "log10_rate_constant_per_s": {"rev-vdW-DF2": [6.7, 7.8, 8.5], "r²SCAN+rVV10": [5.9, 7.1, 8.0], "optB88-vdW": [6.8, 7.8, 8.6], "RPBE": [8.5, 9.2, 9.8], "range": [2.6, 2.1, 1.8], "range_without_RPBE": [0.9, 0.7, 0.6]}}, "backward": {"rev-vdW-DF2_zero_point_change_to_the_top_eV": -0.01, "rev-vdW-DF2_prefactor_over_the_top_at_300_°C_per_s": "4.8e+12", "log10_rate_constant_per_s": {"rev-vdW-DF2": [3.8, 5.4, 6.5], "r²SCAN+rVV10": [2.5, 4.3, 5.5], "optB88-vdW": [4.7, 6.1, 7.1], "RPBE": [5.6, 6.8, 7.7], "range": [3.1, 2.5, 2.2], "range_without_RPBE": [2.2, 1.8, 1.6]}}}, "in_rev-vdW-DF2": {"apart": {"Co(cyclo[CCHCHCHCH])*": "Co to 4 Co and 6 Si; C to 1 Si (×2)", "Co*": "Co to 4 Co and 6 Si", "cyclo[CCHCHCHCH]*": "C to 1 Co and 1 Si; C to 1 Co; C to 1 Si"}, "along_the_path": {"before": {"eV_against_the_top_on_the_structures_mesh": -0.58, "parting_Co1–C2_Å": 2.23, "bonded": "Co to 4 Co and 6 Si; C to 1 Si (×2)"}, "top": {"eV_against_the_top_on_the_structures_mesh": 0.0, "parting_Co1–C2_Å": 3.23, "bonded": "Co to 4 Co and 6 Si; C to 1 Si (×2)"}, "after": {"eV_against_the_top_on_the_structures_mesh": -0.32, "parting_Co1–C2_Å": 3.67, "bonded": "Co to 4 Co and 6 Si; C to 1 Co and 1 Si; C to 1 Si"}}, "at_the_top": {"bonds_to_the_slab_Å": {"Co1–Si(s)": [2.3, 2.31, 2.31, 2.35, 2.43, 2.48], "Co1–Co(s)": [2.55, 2.56, 2.62, 2.67], "C2–Si(s)": [1.86], "C3–Si(s)": [1.99]}, "own_bonds_Å": {"C2–C3": 1.5, "C3–C5": 1.48, "C5–C7": 1.37, "C2–C9": 1.38, "C7–C9": 1.44}, "bader_charge_e": -1.46, "bader_charges_e": {"Co1": -0.28, "C2": -0.73, "C3": -0.56, "C5": -0.04, "C7": -0.02, "C9": -0.02}, "work_function_eV": {"clean": 5.09, "with_it": 4.66}, "d_band_centre_of_the_bonded_atoms_when_clean_eV": -1.32, "largest_move_of_a_slab_atom_Å": 0.26, "wavenumbers_cm-1": "19 85 139 178 212 217 231 241 352 536 610 725 806 822 845 892 913 976 991 1043 1083 1146 1215 1343 1369 1501 2857 3095 3111 3129", "structure_Å": "Co1 0.00 0.00 -0.12; C2 1.60 -2.09 1.75; C3 0.35 -2.93 1.84; H4 0.54 -4.01 1.68; C5 -0.19 -2.65 3.18; H6 -1.08 -3.13 3.59; C7 0.64 -1.79 3.84; H8 0.51 -1.41 4.85; C9 1.73 -1.43 2.96; H10 2.49 -0.68 3.19; Co(s) -0.59 1.71 -1.92; Co(s) 0.67 -1.86 -1.75; Si(s) 1.33 0.39 -1.96; Si(s) -1.28 -0.53 -1.96; Co(s) -2.45 -0.94 -0.02; Co(s) 2.54 0.83 -0.07; Si(s) -1.91 1.30 0.02; Si(s) -0.63 -2.32 0.23; Si(s) 0.71 2.23 0.01; Si(s) 2.04 -1.39 0.08"}}, "doubts": ["Some of these results are doubtful; see the notes after them."], "notes_on_the_results": {"doubts": ["On a rigid slab the saddle has no imaginary mode, so its lowest one is left out of the rates."]}, "run_times": ["a search for a fragment's poses with the learned potential PET-MAD (100 atoms): 1,782 s on 16 vCPUs (Intel Xeon).", "a search for a step's saddles with the learned potential PET-MAD (100 atoms): 1,996 s on 16 vCPUs (AMD EPYC).", "rev-vdW-DF2 search for a saddle and its ends in our DFT code, with the learned potential PET-MAD choosing the steps, 2 runs (100 atoms): 970 to 1,235 s each on 16 vCPUs (Intel Xeon).", "rev-vdW-DF2 relaxation of a slab in our DFT code (90 atoms): 25 s on 16 vCPUs (AMD EPYC).", "rev-vdW-DF2 single point on a slab in our DFT code, with a search for lower electronic states, 3 runs (90 to 100 atoms): 59 to 470 s each on 16 vCPUs (AMD EPYC, Intel Xeon).", "r²SCAN+rVV10 single point on a slab in our DFT code, with a search for lower electronic states, 2 runs (90 to 100 atoms): 132 to 171 s each on 16 vCPUs (AMD EPYC).", "optB88-vdW single point on a slab in our DFT code, with a search for lower electronic states, 2 runs (90 to 100 atoms): 154 to 171 s each on 16 vCPUs (Intel Xeon).", "RPBE single point on a slab in our DFT code, with a search for lower electronic states, 2 runs (90 to 100 atoms): 38 to 41 s each on 16 vCPUs (AMD EPYC).", "searches for saddles and their ends with a learned potential, and not DFT (100 atoms): 40 s on one shared H100.", "rev-vdW-DF2 force constants of an adsorbate by finite differences in our DFT code, 2 runs (100 atoms): 386 to 1,256 s each on 16 vCPUs (AMD EPYC, Intel Xeon)."]}